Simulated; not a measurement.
{"formula": "Li3Cr3TiO8", "space_group": "R-3m", "property": "refractive index and optical absorption", "method": {"name": "r²SCAN+U by independent particles, moved to HSE06's gap, without excitons, local fields, phonons or spin–orbit coupling", "program": "dft", "known_error": "We have no test on magnets, and in our tests on 54 other crystals with direct gaps over 1.2 eV, it missed the refractive index measured below the gap by 3% on average."}, "notes": ["In a magnet one shift for all transitions is crude, and those within an ion's own shell, which colour many such crystals, are missing. Its magnetic order, with its orbitals, has less symmetry than the given structure, and so adds to any difference between polarisations. Domains, or warmth, would average that part out.", "The onsets share the error of HSE06's gap. In our tests on 44 magnetic insulators of 3d metals, HSE06 missed the measured gap, mostly an edge of absorption, by 0.7 eV on average, and was usually too wide.", "The remaining notes are on the crystal's structure and ground state.", "In our tests on oxides, the gap in r²SCAN with a U missed measured ones by 0.5 eV on average, and was about as often too wide as too narrow.", "r²SCAN+U can choose the wrong magnetic order, or give one to a crystal that really has none."], "caution": "Some of these results are doubtful; see the notes after them.", "structure": {"cell": {"a": 5.832, "c": 14.541}, "sites": [["Li", "9d", 0.5, 0, 0.5], ["Cr", "9e", 0.5, 0, 0], ["Ti", "3a", 0, 0, 0], ["O", "6c", 0, 0, 0.2588], ["O", "18h", 0.1623, 0.8377, 0.0725]], "relaxed_in": "r²SCAN+U (U = 1 eV on Cr and 1.4 eV on Ti)", "starting_structure": "a calculated one from the Materials Project"}, "values": {"refractive_index_at_long_wavelengths": 2.05, "electronic_permittivity": 4.19, "refractive_index_at_589_nm": 2.1, "refractive_index_at_589_nm_by_polarisation": {"across c": 2.17, "along c": 1.95}, "birefringence_at_long_wavelengths": 0.2, "birefringence_at_589_nm": 0.223, "abbe_number": 30, "onset_of_direct_absorption_at_1_per_μm_eV": 4.3, "onset_above_band_gap_eV": 0.28, "onset_of_direct_absorption_at_10_per_μm_eV": 4.65, "direct_absorption_at_589_nm_per_μm": 0, "efficiency_of_an_ideal_solar_cell_0.5_μm_thick_by_direct_absorption_percent": 0.0}, "ground_state": {"method": "r²SCAN+U", "program": "dft", "energy_above_hull_meV_per_atom": 45, "magnetic_order": "antiferromagnetic"}, "notes_on_the_results": {"notes": ["Every transition is moved up by 1.38 eV, which makes the least direct gap 4.16 eV, as in HSE06. The band gap in HSE06 is 4.02 eV, and without phonons nothing is absorbed between the two.", "The transition across r²SCAN+U's least direct gap is weak: its Kane energy 2|p|²/m is 0.03 eV, as a mean over polarisations (0.04 across c and 0.01 along c). That is summed over the 2 transitions within about 0.03 eV of the lowest. The first transition at that point whose mean Kane energy is 1 eV or more lies 2.43 eV higher.", "Some polarisation reaches 1 per μm at 4.23 eV, and at 4.51 eV all of them do, a spread of 0.28 eV. By axis, it is first reached at 4.27 eV across c and 4.50 eV along c.", "Up to 11 eV, the mean ε₂, smoothed by 0.1 eV, has peaks of 1.4 at 4.9 eV, 6.4 at 8.2 eV and 6.7 at 9.2 eV.", "The order of its spins splits polarisations that the given structure makes alike, so the spread of the onsets is unsure, and the birefringence may owe something to that order.", "The remaining notes are on the crystal's structure and ground state.", "In its magnetic order, a distortion shifts atoms by up to 0.02 Å, which is averaged out in the structure that is given."]}, "run_times": {"this_property": ["HSE06 single point with band energies (30 atoms, 24 k-points, bands at 5 k-points, spin-polarised): 73 s on 16 vCPUs (AMD EPYC).", "r²SCAN+U single point with independent-particle optics (30 atoms, 150 k-points, 75-point k-mesh for the optics, 222 bands, k·p interpolation between the k-points, spin-polarised): 3.3 min on 16 vCPUs (Intel Xeon).", "r²SCAN+U single point with independent-particle optics (30 atoms, 150 k-points, 1 k-point for the optics, 82 empty bands, spin-polarised): 3.2 min on 16 vCPUs (Intel Xeon).", "Together these used 2.0 vCPU-hours."]}}